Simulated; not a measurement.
{"property": "cleavage", "host": "TiSi2", "host_structure": "C54", "plane": "(0 1 1)", "series": ["The cleavage of C54 TiSi2", "The cleavage of C54 crystals on (0 1 1)"], "definition": "The work of separation is the energy to part the crystal at a cut, per unit area, and so is the sum of the two new faces' energies. The rigid one moves the two sides apart with no atom relaxed, and the traction is its slope with the opening. The cut is the one with the lowest relaxed work that was found in the plane's own cell, and the lowest work also counts any wider cell that was searched. Griffith's toughness is the stress intensity at which a sharp mode-I crack on this plane releases the lowest work, by anisotropic elasticity in plane strain. It is given as a range over the directions of the crack's front. It leaves out lattice trapping and plastic flow, so a ductile metal's real toughness is far higher. The z axis is the plane's normal, so a slab's upper face is (0 1 1).", "method": "r²SCAN in VASP 6.6.1 (a patched build), on 48 atoms that are 16.7 Å thick, in a cell of 4.88 × 8.23 Å, with about 12.5 Å of vacuum once they're apart. The learned potential PET-MAD ranked 20 cuts of the plane's own cell, and searched the lowest for other forms, in 182 relaxations from shakes and bursts of heat. No wider cell was searched. r²SCAN then relaxed the starts that are listed, and every value and structure here is DFT's. No atom was added or removed, and a reconstruction of a longer period would be missed. Proposed forms in which a layer peels off were left out, since in a metastable crystal they begin another phase. So were clean faces on which the search's heat or hard shakes had put an atom on another element's site, or sunk one metal below another, which takes diffusion. The slab's middle, with 12 of its atoms, was held as in the crystal. The rest was relaxed on 12 k-points, and the energy is on 32 k-points, with Methfessel–Paxton smearing of 0.2 eV and, where its faces differ, a dipole correction. A relaxation had that only if the slab has a gap and its two vacuum levels differ by over 1 eV. The closed cell has the same points in the plane, and its cut was opened by lengthening its third vector, with fewer points along that as it opens, which can move the curve's tail by up to 3% of the work. All values are from plane waves to 600 eV and the PAW datasets Ti_sv_GW and Si. Stresses were corrected for the basis's Pulay stress. Moments, parallel on each face, were tried on any d elements among the atoms that lose bonds. A magnetic state is given if it's over 4 meV lower, so where moments are just setting in, a traction can be too high by a few per cent of the peak. PBEsol, RPBE and r²SCAN+rVV10 repeated the key energies, and the traction at r²SCAN's peak, as single points on its structures, strained to their own lattices, but for r²SCAN+rVV10, which is on r²SCAN's. The other functionals had the starting moments of r²SCAN's magnetic states, and tried no others. Bader's charges are from critic2. Neighbours are listed out to 3.07 Å, or to 1.22 times the nearest one's distance if that is more, and gaps are those on the k-mesh. There is no spin–orbit coupling, zero-point motion or temperature.", "known_errors": "The main method missed its check against published measurements, most of them taken from abstracts or at second hand: Griffith's toughness was off by 64% (1.3 MPa√m) at the median of 12 measured planes of metallic crystals, and too low in 9, as plastic flow adds to the real one, and the order was right in 60% of the pairs whose measurements differ by over 30%. The plane of lowest toughness was one that is seen to cleave most readily in 36 of 47 crystals. In a sample of planes, a finer k-mesh or a thicker slab moved the work by under 1%, but by 3% where a face reconstructs deeply. Single points in a second code, our DFT code, on the same structures gave most works within 2%, and all within about 4%. With dispersion a slab still attracts its images: twice the vacuum raised such functionals' works by up to 0.013 J/m², which is 3% of a layered crystal's. A harder search of the wider cells was then added wherever a wider form competes, except in metallic elements, but such a plane may have a still lower one. The traction is that of the cut of the lowest rigid work, and on the learned potential another cut's peak is over 10% lower in 4% of planes.", "doubts": ["Some of these results are doubtful; see the notes after them."], "rigid_work_of_separation_J_per_m2": {"r2SCAN": 4.18, "PBEsol": 4.47, "RPBE": 3.63, "r2SCAN+rVV10": 4.65}, "relaxed_work_of_separation_J_per_m2": {"r2SCAN": 3.88, "PBEsol": 4.22, "RPBE": 3.38, "r2SCAN+rVV10": 4.35}, "agreement_on_the_lowest_work": "The methods span 0.97 J/m², or 25% of their mean size.", "peak_traction_GPa": {"r2SCAN": 31.5, "PBEsol": 32.8, "RPBE": 28.5, "r2SCAN+rVV10": 32.4}, "agreement_on_the_traction": "The methods span 4.3 GPa, or 14% of their mean size.", "opening_at_the_peak_r2SCAN_ang": 0.54, "Griffith_toughness_r2SCAN_MPa_sqrt_m": [1.08, 1.13], "stiffness_along_the_normal_r2SCAN_GPa": 337, "cut": {"bonds_broken_in_the_cell": "2 Si–Si of 2.52 Å, 4 Ti–Si of 2.55 Å, 8 Ti–Si of 2.74 Å, 4 Si–Si of 2.79 Å", "outermost_atoms": "2 Ti + 4 Si on both faces", "gap_between_its_atomic_planes_ang": 2.08, "bonds_broken_per_nm2": 44.8, "rigid_work_per_broken_bond_r2SCAN_eV": 0.58}, "perfect_crystal_r2SCAN": {"space_group": "Fddd (70)", "conventional_cell_to_which_the_indices_refer": {"a_ang": 8.234, "b_ang": 4.782, "c_ang": 8.514}, "atoms": [{"element": "Ti", "neighbours_ang": "4 Si at 2.545, 4 Si at 2.740, 2 Si at 2.778", "bader_charge_e": 1.22}, {"element": "Si", "neighbours_ang": "2 Si at 2.519, 2 Ti at 2.545, 1 Si at 2.678, 2 Ti at 2.740, 1 Ti at 2.778, 2 Si at 2.791", "bader_charge_e": -0.61}]}, "rigid_opening_r2SCAN": {"columns": ["opening_ang", "energy_J_per_m2", "traction_GPa", "largest_moment_muB"], "rows": ["0 | 0.0 | -0.04 | –", "0.15 | 0.142 | 17.4 | –", "0.3 | 0.483 | 26.9 | –", "0.45 | 0.924 | 31.0 | –", "0.54 | 1.205 | 31.5 | –", "0.6 | 1.394 | 31.3 | –", "0.8 | 1.995 | 28.3 | –", "1.05 | 2.631 | 22.3 | –", "1.4 | 3.258 | 13.8 | –", "1.9 | 3.745 | 6.44 | –", "2.6 | 4.02 | 2.21 | 0.2", "3.6 | 4.141 | 0.53 | 0.22", "apart | 4.182 | – | 0.22"]}, "starts_on_the_coarser_mesh_r2SCAN": [{"start": "the rigid cut", "work_J_per_m2": 3.88, "ended": "as the one given"}, {"start": "the rigid cut", "cut": {"bonds_broken_in_the_cell": "4 Si–Si of 2.52 Å, 4 Ti–Si of 2.55 Å, 1 Si–Si of 2.68 Å, 8 Ti–Si of 2.74 Å, 1 Ti–Si of 2.78 Å, 4 Si–Si of 2.79 Å", "outermost_atoms": "1 Si on the upper face and 2 Ti + 3 Si on the lower", "shape": "it shares one atomic plane's atoms between the sides"}, "work_J_per_m2": 4.13}, {"start": "the rigid cut", "cut": {"bonds_broken_in_the_cell": "2 Si–Si of 2.52 Å, 6 Ti–Si of 2.55 Å, 1 Si–Si of 2.68 Å, 8 Ti–Si of 2.74 Å, 1 Ti–Si of 2.78 Å, 4 Si–Si of 2.79 Å", "outermost_atoms": "1 Si on the upper face and 2 Ti + 3 Si on the lower", "shape": "it shares one atomic plane's atoms between the sides"}, "work_J_per_m2": 4.44}, {"start": "the potential's lowest", "cut": {"bonds_broken_in_the_cell": "2 Si–Si of 2.52 Å, 6 Ti–Si of 2.55 Å, 1 Si–Si of 2.68 Å, 8 Ti–Si of 2.74 Å, 1 Ti–Si of 2.78 Å, 4 Si–Si of 2.79 Å", "outermost_atoms": "1 Si on the upper face and 2 Ti + 3 Si on the lower", "shape": "it shares one atomic plane's atoms between the sides"}, "work_J_per_m2": 3.93}, {"start": "the potential's lowest", "cut": {"bonds_broken_in_the_cell": "2 Si–Si of 2.52 Å, 6 Ti–Si of 2.55 Å, 1 Si–Si of 2.68 Å, 8 Ti–Si of 2.74 Å, 1 Ti–Si of 2.78 Å, 4 Si–Si of 2.79 Å", "outermost_atoms": "1 Si on the upper face and 2 Ti + 3 Si on the lower", "shape": "it shares one atomic plane's atoms between the sides"}, "work_J_per_m2": 4.38}, {"start": "a shake of the best", "work_J_per_m2": 3.88}], "relaxed_slab_r2SCAN": {"work_function_eV": 4.25, "outermost_atoms_of_either_face": [{"element": "Si", "depth_ang": 0.0, "moved_outwards_ang": -0.06, "moved_sideways_ang": 0.16, "neighbours_ang": "1 Ti at 2.506, 1 Ti at 2.520, 1 Si at 2.554, 1 Ti at 2.578, 1 Si at 2.699, 1 Ti at 2.725, 1 Si at 2.737, 1 Si at 3.066", "bader_charge_e": -0.76}, {"element": "Ti", "depth_ang": 0.01, "moved_outwards_ang": -0.07, "moved_sideways_ang": 0.04, "neighbours_ang": "1 Si at 2.506, 2 Si at 2.522, 2 Si at 2.576, 1 Si at 2.679, 1 Si at 2.741", "bader_charge_e": 1.18}, {"element": "Si", "depth_ang": 0.02, "moved_outwards_ang": -0.08, "moved_sideways_ang": 0.59, "neighbours_ang": "1 Si at 2.491, 1 Ti at 2.574, 1 Ti at 2.620, 1 Ti at 2.647, 2 Si at 2.722, 1 Si at 2.737", "bader_charge_e": -0.46}, {"element": "Ti", "depth_ang": 1.95, "moved_outwards_ang": 0.08, "moved_sideways_ang": 0.03, "neighbours_ang": "2 Si at 2.563, 1 Si at 2.588, 1 Si at 2.620, 1 Si at 2.647, 1 Si at 2.725, 1 Si at 2.786, 2 Si at 2.803, 1 Si at 2.836, 1 Ti at 3.117", "bader_charge_e": 1.23}, {"element": "Si", "depth_ang": 2.06, "moved_outwards_ang": -0.04, "moved_sideways_ang": 0.03, "neighbours_ang": "2 Si at 2.505, 1 Ti at 2.524, 1 Ti at 2.538, 1 Si at 2.598, 1 Ti at 2.679, 1 Si at 2.699, 1 Ti at 2.709, 1 Ti at 2.806, 1 Si at 2.808, 1 Si at 3.066", "bader_charge_e": -0.6}], "structure": {"cell_ang": [[4.883, 0.0, 0.0], [0.0, 8.234, 0.0], [0.0, 0.0, 27.1]], "atoms_ang": ["Ti -1.183 -4.156 6.318", "Ti -8.507 2.097 6.318", "Si -6.571 -1.631 6.328", "Si -6.073 1.501 6.311", "Si -4.130 -0.427 6.328", "Si -3.631 -3.559 6.311", "Ti -2.370 -8.230 8.258", "Ti -9.694 -2.063 8.258", "Si -7.224 -5.427 8.373", "Si -7.248 -2.829 8.405", "Si -4.783 -4.866 8.373", "Si -4.807 -7.464 8.405", "Ti -3.510 -12.352 10.437", "Ti -10.834 -6.175 10.437", "Si -8.430 -9.573 10.397", "Si -8.389 -6.912 10.452", "Si -5.988 -8.955 10.397", "Si -5.948 -11.615 10.452", "Ti -4.683 -16.469 12.504", "Ti -12.006 -10.293 12.504", "Si -9.565 -13.690 12.504", "Si -9.565 -11.013 12.504", "Si -7.124 -13.071 12.504", "Si -7.124 -15.749 12.504", "Ti -5.853 -20.586 14.588", "Ti -13.177 -14.410 14.588", "Si -10.736 -17.808 14.588", "Si -10.736 -15.130 14.588", "Si -8.295 -17.189 14.588", "Si -8.295 -19.866 14.588", "Ti -7.026 -24.704 16.655", "Ti -14.350 -18.527 16.655", "Si -11.871 -21.924 16.694", "Si -11.912 -19.264 16.640", "Si -9.430 -21.306 16.694", "Si -9.471 -23.967 16.640", "Ti -8.166 -28.816 18.834", "Ti -15.490 -22.648 18.834", "Si -13.077 -26.013 18.719", "Si -13.053 -23.415 18.687", "Si -10.636 -25.452 18.719", "Si -10.612 -28.050 18.687", "Ti -9.353 -32.976 20.774", "Ti -16.677 -26.723 20.774", "Si -13.730 -30.452 20.763", "Si -14.228 -27.320 20.781", "Si -11.289 -29.247 20.763", "Si -11.787 -32.380 20.781"]}}, "notes_on_the_results": {"doubts": ["From either of two starts, a single point for PBEsol's value kept under half the moments of the state that it repeats, so it may be another magnetic state's.", "From either of two starts, a single point for RPBE's value kept under half the moments of the state that it repeats, so it may be another magnetic state's.", "r²SCAN gave the host's atoms at the faces moments of up to 0.22 μB, though the crystal isn't a magnet. It tends to overstate metals' magnetism."]}, "run_times": ["r²SCAN relaxation of the crystal, in VASP (6 atoms): 535 s on 32 vCPUs (AMD EPYC).", "a search of cuts and their faces on the learned potential PET-MAD (48 atoms): 938 s on 16 vCPUs (AMD EPYC).", "r²SCAN relaxation of a slab, in VASP, 5 runs (48 atoms): 2,162 to 6,673 s each on 32 vCPUs (AMD EPYC, Intel Xeon).", "r²SCAN trial of moments, in VASP, 2 runs (48 atoms): 1,560 to 2,527 s each on 32 vCPUs (AMD EPYC).", "r²SCAN relaxation of a slab, from a shake, in VASP (48 atoms): 2,039 s on 32 vCPUs (AMD EPYC).", "r²SCAN single point of a slab, in VASP, 5 runs (48 atoms): 575 to 3,240 s each on 32 vCPUs (AMD EPYC, Intel Xeon).", "r²SCAN single point of the closed cell, in VASP (48 atoms): 1,148 s on 32 vCPUs (AMD EPYC).", "r²SCAN single point of a partly opened cut, in VASP, 11 runs (48 atoms): 991 to 4,554 s each on 32 vCPUs (AMD EPYC, Intel Xeon).", "PBEsol relaxation of the crystal, in VASP (6 atoms): 117 s on 32 vCPUs (AMD EPYC).", "PBEsol single point of the closed cell, in VASP (48 atoms): 673 s on 32 vCPUs (AMD EPYC).", "PBEsol single point of a slab, in VASP, 3 runs (48 atoms): 1,047 to 2,409 s each on 32 vCPUs (AMD EPYC).", "PBEsol single point of a partly opened cut, in VASP (48 atoms): 949 s on 32 vCPUs (AMD EPYC).", "RPBE relaxation of the crystal, in VASP (6 atoms): 116 s on 32 vCPUs (Intel Xeon).", "RPBE single point of the closed cell, in VASP (48 atoms): 817 s on 32 vCPUs (AMD EPYC).", "RPBE single point of a slab, in VASP, 3 runs (48 atoms): 903 to 2,489 s each on 32 vCPUs (AMD EPYC).", "RPBE single point of a partly opened cut, in VASP (48 atoms): 1,773 s on 32 vCPUs (Intel Xeon).", "r²SCAN+rVV10 single point of the closed cell, in VASP (48 atoms): 817 s on 32 vCPUs (AMD EPYC).", "r²SCAN+rVV10 single point of a slab, in VASP, 2 runs (48 atoms): 1,719 to 1,896 s each on 32 vCPUs (AMD EPYC).", "r²SCAN+rVV10 single point of a partly opened cut, in VASP (48 atoms): 1,278 s on 32 vCPUs (AMD EPYC).", "r²SCAN phonons and stiffness of the unstrained crystal, in VASP (36 atoms): 5,038 s on 32 vCPUs (AMD EPYC)."]}